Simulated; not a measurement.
{"formula": "Ho3Os", "space_group": "Pnma", "property": "electric field gradients and quadrupole couplings", "method": {"name": "r²SCAN", "program": "our DFT code", "known_error": "These runs use's own PAW data, which differ from the ground state's."}, "notes": ["The gradients are for atoms at rest. Vzz is the tensor's principal value of largest size. A coupling is the size of eQVzz/h, for the isotope's tabulated quadrupole moment Q (Stone, IAEA, INDC(NDS)-0833, 2021). A site's number counts its element's sites in the structure's order.", "Spin–orbit coupling is left out, which can move the gradients at and beside Os. In our tests it moved some heavy elements' by next to nothing, and Bi's in Bi₂Se₃ by over half.", "We haven't compared a gradient at Os with measurement, so the known error doesn't cover it.", "In our tests on five metals of lanthanides with 4f in the core, each relaxed in both codes, our DFT code's and VASP's gradients at atoms other than the lanthanide and Pt differed by up to a quarter, and small ones and their asymmetries by more.", "Any hyperfine field from the 4f moments of Ho is left out.", "The remaining notes are on the crystal's structure and ground state.", "Ho is calculated as trivalent, with its 4f electrons held in the core, so their moment and levels are left out. Its PAW file is pslibrary's, regenerated with an added f projector that was set by agreement with VASP.", "The ground state's values with spin–orbit coupling are our DFT code's without it, plus the changes that VASP finds in r²SCAN, since our DFT code can't add it with our PAW files that hold 4f electrons in the core."], "caution": "Some of these results are doubtful; see the notes after them.", "values": {"sites": {"Ho1": {"Vzz_1e21_V_per_m2": null}, "Ho2": {"Vzz_1e21_V_per_m2": null}, "Os": {"Vzz_1e21_V_per_m2": 13.9, "asymmetry": 0.14, "Vzz_axis": "at 17° to its shortest bond (to Ho)", "isotope": "189Os", "quadrupole_coupling_size_MHz": 289, "highest_NQR_line_MHz": 145}}}, "structure": {"cell": {"a": 7.325, "b": 8.96, "c": 6.284}, "sites": [["Ho", "4c", 0.0417, 0.25, 0.128], ["Ho", "8d", 0.174, 0.0633, 0.6689], ["Os", "4c", 0.384, 0.25, 0.9642]], "relaxed_in": "r²SCAN", "starting_structure": "a calculated one from the Materials Project"}, "ground_state": {"method": "r²SCAN", "program": "our DFT code", "energy_above_hull_meV_per_atom": null, "magnetic_order_without_4f_moments": null}, "notes_on_the_results": {"notes": ["In 10²¹ V/m², Vzz comes out as −12.2 (asymmetry 0.73) at Ho1 and −13.0 (asymmetry 0.95) at Ho2. That isn't given as a value, since the 4f electrons are frozen as a round shell, which leaves out their own gradient.", "Among the atoms of Os, Vzz lies along 2 different directions.", "By Löwdin's projections in our DFT code, Os's d orbitals hold 7.30 electrons, and dxy + dx²−y² − (dxz + dyz)/2 − dz² is −0.03, with z along the axis of Vzz. These counts move charge from anions to cations, so they compare only between sites with like neighbours, and to about 0.03 electron. A positive imbalance makes Vzz more positive, but uneven p orbitals, which aren't counted, often outweigh it.", "Where the asymmetry is near 1, Vzz's sign and axis say little.", "The remaining notes are on the crystal's structure and ground state.", "We don't give the energy above the hull, which is in doubt."]}, "run_times": {"this_property": ["Our DFT code, r²SCAN single point with electric field gradients (16 atoms, 420 k-points): 3.2 min on 4 vCPUs (Intel Xeon).", "Our DFT code, r²SCAN single point with electric field gradients on a coarser k-mesh as a check (16 atoms, 240 k-points): 64 s on 4 vCPUs (Intel Xeon).", "Our DFT code, r²SCAN single point (16 atoms, 240 k-points): 22 s on 16 vCPUs (AMD EPYC).", "Together these used 23 vCPU-minutes."]}}